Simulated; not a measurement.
{"formula": "CdGa2S4", "space_group": "I-4", "property": "infrared spectrum", "method": {"name": "r²SCAN, from the harmonic vibrations at Γ and the Born charges", "program": "dft", "known_error": "In our tests of r²SCAN on 200 measured infrared and Raman lines of 41 crystals, half of the frequencies were within 1.6% and nine in ten within 7%, soft ones worst, but no intensity was compared with a measurement."}, "notes": ["By symmetry, the optical modes are 3A, seen in Raman spectra alone; and 5B + 5E, seen in both Raman and infrared spectra.", "Only a few kinds of bond are examined in naming a mode's motion, so it may also stretch others.", "The lines are at their harmonic, transverse frequencies. Stability away from Γ wasn't calculated. Intensities are areas, averaged over directions and for a mole of the formula as it's written. A relative one has the largest as 100, and is null where symmetry forbids the line. Brackets give the direction of the field that is absorbed. Only the main shares of the kinetic energy are given.", "The remaining notes are on the crystal's structure and ground state.", "The gap in r²SCAN is typically 20 to 30% too narrow, by our tests."], "caution": "The crystal's structure or ground state is in some doubt; see the notes after the results.", "structure": {"cell": {"a": 5.6, "c": 10.198}, "sites": [["Cd", "2a", 0, 0, 0], ["Ga", "2b", 0, 0, 0.5], ["Ga", "2c", 0, 0.5, 0.25], ["S", "8g", 0.2332, 0.2271, 0.6354]], "relaxed_in": "r²SCAN", "starting_structure": "a measured one from the Crystallography Open Database"}, "values": {"infrared_active_lines": 10, "strongest_line_cm-1": 318, "its_intensity_km_per_mol": 1071, "total_intensity_km_per_mol": 2179, "highest_polar_longitudinal_frequency_cm-1": 390, "lines": [{"frequency_cm-1": 83, "symmetry": "B (∥ c)", "relative_intensity": 0, "raman_active": true, "kinetic_energy": "Cd 58%, Ga 32%"}, {"frequency_cm-1": 84, "symmetry": "E (⊥ c)", "relative_intensity": 3, "raman_active": true, "kinetic_energy": "Cd 49%, S 30%, Ga 21%"}, {"frequency_cm-1": 135, "symmetry": "E (⊥ c)", "relative_intensity": 1, "raman_active": true, "kinetic_energy": "Ga 69%, S 27%"}, {"frequency_cm-1": 162, "symmetry": "B (∥ c)", "relative_intensity": 9, "raman_active": true, "kinetic_energy": "Ga 60%, S 40%"}, {"frequency_cm-1": 215, "symmetry": "A", "relative_intensity": null, "raman_active": true, "kinetic_energy": "S 100%"}, {"frequency_cm-1": 235, "symmetry": "E (⊥ c)", "relative_intensity": 16, "raman_active": true, "kinetic_energy": "S 68%, Cd 17%, Ga 15%"}, {"frequency_cm-1": 248, "symmetry": "B (∥ c)", "relative_intensity": 19, "raman_active": true, "kinetic_energy": "S 51%, Ga 37%"}, {"frequency_cm-1": 305, "symmetry": "A", "relative_intensity": null, "raman_active": true, "kinetic_energy": "S 100%"}, {"frequency_cm-1": 318, "symmetry": "E (⊥ c)", "relative_intensity": 100, "raman_active": true, "kinetic_energy": "S 61%, Ga 39%", "motion": "stretches Ga–S"}, {"frequency_cm-1": 320, "symmetry": "B (∥ c)", "relative_intensity": 25, "raman_active": true, "kinetic_energy": "S 83%, Ga 17%", "motion": "stretches Ga–S"}, {"frequency_cm-1": 356, "symmetry": "A", "relative_intensity": null, "raman_active": true, "kinetic_energy": "S 100%", "motion": "stretches Ga–S"}, {"frequency_cm-1": 358, "symmetry": "E (⊥ c)", "relative_intensity": 14, "raman_active": true, "kinetic_energy": "S 81%, Ga 19%", "motion": "stretches Ga–S"}, {"frequency_cm-1": 363, "symmetry": "B (∥ c)", "relative_intensity": 16, "raman_active": true, "kinetic_energy": "S 82%, Ga 18%", "motion": "stretches Ga–S"}]}, "measured": ["The measured highest Raman-active phonon that isn't an LO mode is 363 cm⁻¹, at room temperature, by Raman scattering, on a single crystal (Gallego-Parra et al., Journal of Applied Physics, 2019).", "A measured frequency includes anharmonicity, which a harmonic one leaves out, and a mode that the measurement doesn't see can lie higher."], "ground_state": {"method": "r²SCAN", "program": "dft", "energy_above_hull_meV_per_atom": 0, "magnetic_order": "none"}, "notes_on_the_results": {"notes": ["The Born charges, as means over directions and each element's atoms, are 2.22 for Cd, 2.67 for Ga and −1.89 for S. A line's dipole needn't follow from the mean Born charges, since their principal values run from −2.56 to −1.07 for S.", "The remaining notes are on the crystal's structure and ground state.", "Learned potentials relaxed some other structures of this formula and put them higher, and DFT didn't calculate them, so one may still be lower."]}, "run_times": {"this_property": ["r²SCAN DFPT Γ-point phonons, permittivity and Born charges with their ground state (7 atoms, 5×5×5 k-mesh, further k-points of its own for the field's response): 21 s on 16 vCPUs (AMD EPYC)."]}}